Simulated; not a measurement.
{"fragment": "AlH3(N(CH3)3)", "formula": "AlC3H12N", "face": "Ir(111)", "about": "Part of a network of reactions for the thermal atomic layer deposition of Ir on itself. The slab was cut from the crystal at rev-vdW-DF2's lattice (a = 3.859 Å), and is 11.1 Å thick, with its lowest 67% of atoms held. In rev-vdW-DF2's tests of this slab with Cl, CO and an adatom, a finer k-mesh than the energies' moved an energy of adsorption by up to 0.02 eV (1.0%), a wider cell (where the site was the same) by 0.05 eV (2.3%), and more held layers by 0.06 eV (2.9%), where the percentages are of those energies' mean size.", "method": "Plane-wave PAW DFT. rev-vdW-DF2 made the structures and vibrations, from starts that learned potentials proposed, and r²SCAN+rVV10, optB88-vdW and RPBE are single points on those structures. optB88-vdW is close kin to rev-vdW-DF2, so their agreement shows little, and RPBE has no dispersion, so it binds large fragments too weakly. A star marks what is adsorbed. Each fragment is alone in its cell on a clean face, where a film that grows is crowded and rough. Energies are electronic, with no zero-point energy unless they say so. The slab is Ir96, with its lowest 64 atoms held, in a cell of 1.03 nm² by 30 Å, with a dipole correction. Its k-mesh is 2×2 shifted for structures and 3×3 shifted for energies, which are extrapolated from a Gaussian smearing of 0.2 eV. Each energy had a search for lower electronic states. rev-vdW-DF2's also tested for a magnet, and the other methods have spin only where it found one. Free molecules and solids were relaxed in rev-vdW-DF2 too, in cells and meshes of their own, and each method has one cutoff for them and the slab. Atoms count as bonded within 1.22 times the sum of their covalent radii plus 0.1 Å, and hollows of different stacking aren't told apart. Wavenumbers are with the slab held still, so by the reduced mass the stretch of a bond to one of its atoms is too low, by up to about half where that atom is much the lighter.", "search": "The learned potential PET-MAD relaxed 112 starts, which were made by bringing the free molecule down onto the face, and as that could put its centre on the slab, 72 more that were docked. It then tried 96 changes to the lowest. Another learned potential relaxed 144 more starts. DFT relaxed 2 of the proposed structures.", "known_errors": ["Against 9 binding energies of H, O and small molecules on Ru, Rh and Ir, derived from measurements, the mean absolute error was 0.33 eV (29% of the mean size) in rev-vdW-DF2, 0.49 (43%) in r²SCAN+rVV10, 0.33 (29%) in optB88-vdW and 0.29 (25%) in RPBE. In rev-vdW-DF2, all of them were too strong. RPBE's error is mostly that of NH₃ and two alkanes, which it binds too weakly or not at all. In rev-vdW-DF2, 7 differences between them of over 0.2 eV (0.61 on average) were 25% off, and 100% had the right sign. So rev-vdW-DF2 missed our pass mark (0.2 eV and 25%, with differences under 50% off and 85% right in sign). Trends between faces are barely tested. No measured case had a halogen, a precursor or a large ligand, or was on Mo or a compound.", "In all 26 whole reactions that were checked against tabulated enthalpies (of metal halides, carbonyls and RuO₄), all four methods put the way from the gaseous precursor to the film too far uphill, by a mean 1.6 to 1.9 eV a molecule (47% to 57% of the mean size). Their spread doesn't show this error, and how it's shared among the steps is unknown.", "A random 75 early fragments were searched again, about three times as hard and from another seed. In rev-vdW-DF2 that found a state over 0.1 eV lower (3% of a mean formation energy) in 6 of them, by at most 0.8 eV. The larger ones among them had had about 50 to 65 starts on PET-MAD, where later ones have 112."], "first_starts_that_became_something_else_on_PET-MAD": {"AlH2(N(CH3)3)* + H*": 21, "AlH(N(CH3)3)* + 2 H*": 19}, "adsorption_energy_eV": {"reaction": "AlH3(N(CH3)3)(g) → AlH3(N(CH3)3)*", "rev-vdW-DF2": -4.49, "r²SCAN+rVV10": -5.29, "optB88-vdW": -4.27, "RPBE": -3.33, "range": "1.96 eV, 45% of their mean size (1.02 eV without RPBE)", "signs": "agree"}, "formation_energy_eV": {"reaction": "Al(solid) + 3 CH4(g) + NH3(g) → AlH3(N(CH3)3)* + 1.5 H2(g)", "rev-vdW-DF2": -1.89, "r²SCAN+rVV10": -2.36, "optB88-vdW": -1.89, "RPBE": 0.04, "range": "2.40 eV, 155% of their mean size (0.47 eV without RPBE)", "signs": "differ, but only by RPBE's"}, "desorption": {"about": "Whole, by detailed balance with an ideal gas, assuming that every collision sticks with no barrier, on 15 sites a nm². It may react sooner. The adsorbate's atoms vibrate harmonically on a rigid slab, with imaginary modes and those under 50 cm⁻¹ raised to that, which understates the entropy of what is loosely bound.", "°C": [200, 300, 400], "rev-vdW-DF2_zero_point_change_on_adsorbing_eV": 0.06, "free_energy_of_adsorption_at_10_Pa_eV": {"rev-vdW-DF2": [-3.14, -2.87, -2.61], "r²SCAN+rVV10": [-3.94, -3.67, -3.41], "optB88-vdW": [-2.92, -2.66, -2.4], "RPBE": [-1.98, -1.71, -1.45]}, "log10_rate_constant_per_s": {"rev-vdW-DF2": [-29.5, -21.4, -15.7], "r²SCAN+rVV10": [-38.0, -28.4, -21.7], "optB88-vdW": [-27.2, -19.5, -14.1], "RPBE": [-17.1, -11.2, -7.0], "range": [20.9, 17.2, 14.7], "range_without_RPBE": [10.8, 8.9, 7.6]}}, "in_rev-vdW-DF2": {"bonded": "Al to 3 Ir; H to 1 Ir (×3)", "bonds_to_the_slab_Å": {"Al1–Ir(s)": [2.39, 2.4, 2.4], "H15–Ir(s)": [1.65], "H16–Ir(s)": [1.65], "H17–Ir(s)": [1.64]}, "own_bonds_Å": {"Al1–N6": 1.98, "C2–N6": 1.49, "N6–C7": 1.49, "N6–C11": 1.49, "Al1–H15": 1.99, "Al1–H16": 1.99, "Al1–H17": 2.01}, "bader_charge_e": 1.43, "bader_charges_e": {"Al1": 2.22, "C2": 0.27, "N6": -1.17, "C7": 0.27, "C11": 0.27}, "work_function_eV": {"clean": 5.75, "with_it": 2.91}, "d_band_centre_of_the_bonded_atoms_when_clean_eV": -2.13, "largest_move_of_a_slab_atom_Å": 0.18, "wavenumbers_cm-1": "40 48 57 163 173 175 226 274 277 288 291 371 379 397 407 409 423 574 621 643 649 798 970 971 1036 1086 1087 1222 1222 1231 1397 1397 1427 1433 1433 1437 1455 1456 1464 1902 1908 1924 2936 2937 2941 3020 3021 3021 3042 3044 3044", "poses_and_their_eV_above_it_on_the_structures_mesh": [["Al to 3 Ir; H to 1 Ir (×3)", 0.0], ["Al to 3 Ir; H to 1 Ir (×3)", 0.13]], "structure_Å": "Al1 0.00 0.00 1.81; C2 -1.21 0.70 4.27; H3 -2.11 0.19 3.89; H4 -1.22 0.71 5.37; H5 -1.21 1.73 3.89; N6 0.01 0.00 3.78; C7 0.01 -1.42 4.26; H8 0.90 -1.93 3.87; H9 0.01 -1.44 5.36; H10 -0.89 -1.93 3.88; C11 1.23 0.70 4.26; H12 1.23 1.73 3.88; H13 1.25 0.70 5.36; H14 2.12 0.18 3.87; H15 -0.02 1.99 1.74; H16 -1.73 -0.98 1.73; H17 1.74 -1.00 1.73; Ir(s) -1.48 -0.84 0.11; Ir(s) 1.47 -0.85 0.12; Ir(s) -0.01 1.70 0.11"}, "run_times": ["a search for a fragment's poses with the learned potential PET-MAD (113 atoms): 2,632 s on 16 vCPUs (Intel Xeon).", "relaxations with a learned potential, and not DFT (113 atoms): 22 s on one shared H100.", "rev-vdW-DF2 relaxation of a slab, 3 runs (96 to 113 atoms): 58 to 359 s each on 16 vCPUs (AMD EPYC).", "rev-vdW-DF2 single point on a slab, with a search for lower electronic states, 3 runs (96 to 113 atoms): 37 to 519 s each on 16 vCPUs (AMD EPYC).", "r²SCAN+rVV10 single point on a slab, with a search for lower electronic states, 2 runs (96 to 113 atoms): 276 to 298 s each on 16 vCPUs (AMD EPYC).", "optB88-vdW single point on a slab, with a search for lower electronic states, 2 runs (96 to 113 atoms): 70 to 145 s each on 16 vCPUs (AMD EPYC, Intel Xeon).", "RPBE single point on a slab, with a search for lower electronic states, 2 runs (96 to 113 atoms): 52 to 84 s each on 16 vCPUs (AMD EPYC).", "rev-vdW-DF2 force constants of an adsorbate by finite differences in the DFT code, 3 runs (113 atoms): 738 to 2,651 s each on 16 vCPUs (AMD EPYC, Intel Xeon)."]}